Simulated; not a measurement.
{"material": "amorphous Si₄O₅N₂", "defect": "N vacancy", "method": "These results are calculated by density functional theory, in the hybrid HSE06 unless a key names another functional. The film is modelled by 6 periodic cells, with no surface, which were chosen from 32 for a low energy, a wide gap and few dangling bonds. First learned NEP potentials quenched them from the melt at about 4 K/ps and a chosen density, with springs against gas molecules, and the learned PET-MAD-S 1.6 annealed those. r²SCAN then aged each by keeping whichever of over 100 local disturbances lowered it, and r²SCAN+rVV10 relaxed it to zero stress. Plain r²SCAN then relaxed its atoms once more. Each site is a random N atom of a cell. The film only relaxes about the defect, and isn't melted or annealed with it. The search can move the defect by a bond or more, and to another place at each charge. Our plane-wave PAW DFT code relaxed each charge at fixed volume and spin, first in r²SCAN (500 eV) from distorted starts and from the neighbouring charges' structures, and then in HSE06 (450 eV) from the best of those, at the k-point (¼, ¼, ¼), with Γ too for the band edges. Spin–orbit coupling and zero-point motion are left out. Charged cells have Kumagai and Oba's correction, and vertical levels that of Gake et al., both in our own code, with the film's dielectric constants from perturbation theory in r²SCAN, at Γ in one to three of its cells.", "known_error": "In our tests, mostly on vacancies, H and main-group guests in oxides and nitrides, a site's thermodynamic level in HSE06 moved by 0.05 eV in VASP at the same structures (root mean square), by 0.2 in a cell four times as large, and by 0.2 with 60% more starts, which moved a mean of six sites by 0.1. Most hardly moved, and a few by 1 eV or more. Those starts moved HSE06's vertical levels by 0.4 eV, and formation energies in both HSE06 and r²SCAN by 0.2, apart from two sites in Si₃N₄. Where we compared them, HSE06's gaps of such cells lay from about 1.5 eV under measured ones (SiO₂ and AlN) to about 1 over (Nb₂O₅), so whether a level near an edge is in a real film's gap isn't settled.", "check_against_measurements": "We found no measured level of an identified defect in an amorphous nitride. In HSE06, eleven vertical levels in amorphous oxides were 0.9 eV from measured absorption, photoemission and detrapping energies (root mean square), which misses our bar of 0.6, though an absorption also has the attraction that these leave out. The error in a change was 1.2 eV, against 2.1 for predicting none. HSE06's thermodynamic levels in two silicate glasses failed against redox potentials in melts: under 80% of pairs were in order, and changes were worse than predicting none. A melt compensates each charge and these cells don't, and the errors follow the defect's charge, by about 1 eV for each unit.", "warnings": ["Some of these results are doubtful; see the notes after them."], "definitions": "A level is the Fermi level at which two relaxed charges are equal in energy, whatever barrier lies between them. A vertical level keeps the atoms of its first charge, and has no attraction between electron and hole. Each method's edges are its own highest filled and lowest empty levels of the same cell with nothing added. They can be tail states, and they and the film's own traps can lie on the miscoordinated atoms that a fast quench leaves. U is the level at which a charge gains an electron less that at which it loses one. It is given only at sites where every carrier is on or beside the defect, so its mean needn't be the difference of the mean levels. A carrier counts as spread if under about half of it lies in a sphere of 15 atoms' volume. So small a cell can't hold a shallow, hydrogen-like state. A state with no unpaired electron is spin-restricted. Each method has its own state of each charge, which is the lowest that it found, except that one with a spread carrier has to be 0.7 eV lower to count, and one with a carrier trapped elsewhere 0.5 eV. Charges that weren't tried can be lower, as the film itself can trap further carriers. A bond is any contact within 0.45 Å of the covalent radii's sum that no third atom bridges at over 80°. Formation energies have the Fermi level at the method's own valence edge, and exchange atoms with N₂ molecules. They leave out what the glass itself gained, where undoing the defect shows a gain. That as first relaxed is of the vacancy where it was made, with no search. An atom's spin or share is that in its Voronoi cell.", "charges_tried": ["+2", "+1", "0", "−1"], "charges_left_out_as_too_large_for_the_cell": ["+3"], "site": "3 of 6", "place_angstrom": [6.67, 2.21, 2.33], "bonds_of_the_N_that_was_there_in_r2scan": "Si at 1.69, Si at 1.69, Si at 1.70 Å", "the_host_cells_atoms_by_number_of_bonds_in_r2scan": {"N": {"2": 1, "3": 19}, "O": {"2": 49, "3": 1}, "Si": {"4": 40}}, "structure_before_relaxing_made_from_the_r2scan_host": {"lattice_angstrom": [[11.6, 0.267, -0.137], [0.267, 11.379, 0.111], [-0.137, 0.111, 11.269]], "positions_angstrom": {"N1": [10.66, 8.31, 9.76], "N2": [6.32, 10.65, 8.86], "N3": [9.03, 11.58, 1.66], "N4": [0.38, 2.73, 5.43], "N5": [5.75, 4.04, 0.46], "N6": [9.39, 2.13, 3.01], "N7": [0.46, 5.58, 5.05], "N8": [8.71, 9.1, 3.46], "N9": [8.63, 5.84, 7.69], "N10": [0.14, 0.65, 1.58], "N11": [10.75, 4.31, 6.97], "N12": [6.75, 9.85, 6.01], "N13": [4.08, 11.04, 10.7], "N14": [3.14, 1.03, 8.37], "N15": [11.04, 7.17, 7.24], "N16": [11.23, 8.55, 4.75], "N17": [7.51, 11.49, 4.0], "N18": [1.23, 5.93, 2.29], "N19": [3.11, 2.29, 5.88], "O20": [8.53, 3.52, 9.01], "O21": [10.58, 6.41, 0.52], "O22": [11.06, 1.41, 7.45], "O23": [10.73, 4.4, 2.2], "O24": [3.9, 9.74, 8.29], "O25": [10.17, 6.84, 2.97], "O26": [8.75, 8.47, 7.62], "O27": [2.94, 11.08, 1.73], "O28": [3.9, 3.63, 8.17], "O29": [2.16, 3.85, 3.79], "O30": [10.66, 10.77, 3.22], "O31": [3.96, 5.94, 7.03], "O32": [4.07, 2.56, 1.99], "O33": [8.33, 3.08, 0.31], "O34": [1.47, 10.13, 3.6], "O35": [3.3, 7.2, 0.8], "O36": [1.34, 1.04, 10.48], "O37": [1.55, 10.59, 7.69], "O38": [4.62, 1.1, 4.02], "O39": [4.81, 9.13, 1.45], "O40": [5.85, 6.69, 0.59], "O41": [3.05, 4.59, 0.67], "O42": [1.83, 1.27, 3.64], "O43": [1.87, 7.54, 6.35], "O44": [5.56, 0.97, 6.52], "O45": [10.76, 10.06, 7.71], "O46": [6.25, 8.66, 4.02], "O47": [3.63, 11.07, 6.06], "O48": [3.56, 2.44, 10.71], "O49": [9.65, 4.41, 4.5], "O50": [1.16, 6.38, 10.83], "O51": [8.02, 4.45, 2.36], "O52": [11.61, 11.2, 5.51], "O53": [8.81, 10.16, 10.03], "O54": [7.75, 1.23, 9.98], "O55": [11.31, 10.87, 10.62], "O56": [6.25, 4.62, 7.84], "O57": [5.22, 0.18, 1.65], "O58": [1.4, 2.96, 7.97], "O59": [4.95, 8.57, 10.26], "O60": [7.26, 5.57, 10.06], "O61": [10.77, 5.58, 9.39], "O62": [6.6, 7.23, 6.44], "O63": [3.04, 6.22, 4.48], "O64": [4.67, 5.67, 9.63], "O65": [4.3, 8.2, 5.75], "O66": [10.1, 9.19, 1.02], "O67": [8.22, 11.56, 7.68], "O68": [10.29, 2.01, 10.48], "O69": [8.93, 7.15, 5.3], "Si70": [2.94, 1.07, 10.08], "Si71": [4.12, 3.39, 0.61], "Si72": [5.16, 1.51, 2.57], "Si73": [10.22, 0.91, 2.2], "Si74": [3.32, 6.95, 5.93], "Si75": [3.11, 10.95, 7.59], "Si76": [11.1, 5.98, 1.97], "Si77": [7.33, 9.91, 4.32], "Si78": [1.48, 0.11, 2.59], "Si79": [4.7, 5.01, 8.13], "Si80": [7.89, 1.13, 2.8], "Si81": [7.65, 4.85, 8.64], "Si82": [8.73, 2.47, 10.25], "Si83": [4.25, 1.02, 5.56], "Si84": [11.66, 11.25, 7.12], "Si85": [5.82, 5.58, 10.8], "Si86": [10.34, 5.67, 7.84], "Si87": [4.74, 7.85, 0.46], "Si88": [5.88, 8.44, 5.6], "Si89": [10.32, 8.54, 8.07], "Si90": [9.41, 10.02, 2.23], "Si91": [8.19, 7.19, 6.76], "Si92": [10.2, 9.68, 10.7], "Si93": [9.71, 7.88, 4.1], "Si94": [9.41, 3.85, 3.0], "Si95": [1.88, 2.52, 4.67], "Si96": [2.24, 5.98, 0.85], "Si97": [0.07, 2.6, 7.14], "Si98": [2.92, 2.53, 7.57], "Si99": [11.06, 4.46, 5.28], "Si100": [11.49, 0.99, 10.96], "Si101": [11.18, 6.78, 10.39], "Si102": [7.14, 3.5, 1.34], "Si103": [1.76, 5.41, 3.88], "Si104": [6.72, 11.09, 7.17], "Si105": [0.36, 7.08, 5.94], "Si106": [4.88, 10.02, 9.55], "Si107": [7.88, 11.23, 9.26], "Si108": [11.73, 10.12, 4.33], "Si109": [4.36, 10.63, 1.11]}}, "gap_in_hse06_ev": 5.06, "gap_in_r2scan_ev": 4.09, "levels": [{"charges": "+2/+1", "above_valence_edge_in_hse06_ev": -1.36, "below_conduction_edge_in_hse06_ev": 6.42, "above_valence_edge_in_r2scan_ev": -1.91, "notes_on_hse06": ["Here it lies below the valence edge, so charge +2 is at best metastable."]}, {"charges": "+1/0", "above_valence_edge_in_hse06_ev": 3.47, "below_conduction_edge_in_hse06_ev": 1.6, "above_valence_edge_in_r2scan_ev": 2.68}, {"charges": "0/−1", "above_valence_edge_in_hse06_ev": 2.85, "below_conduction_edge_in_hse06_ev": 2.22, "above_valence_edge_in_r2scan_ev": 2.3}, {"charges": "+1/−1", "above_valence_edge_in_hse06_ev": 3.16, "below_conduction_edge_in_hse06_ev": 1.91, "above_valence_edge_in_r2scan_ev": 2.49}], "vertical_levels": [{"from_charge": "+2", "to_charge": "+1", "above_valence_edge_in_hse06_ev": 0.29, "below_conduction_edge_in_hse06_ev": 4.77}, {"from_charge": "0", "to_charge": "+1", "above_valence_edge_in_hse06_ev": 1.56, "below_conduction_edge_in_hse06_ev": 3.5}, {"from_charge": "0", "to_charge": "−1", "above_valence_edge_in_hse06_ev": 5.19, "below_conduction_edge_in_hse06_ev": -0.13, "notes_on_hse06": ["Here it lies within the conduction band."]}, {"from_charge": "−1", "to_charge": "0", "above_valence_edge_in_hse06_ev": 1.41, "below_conduction_edge_in_hse06_ev": 3.65}], "u_by_charge_in_hse06_ev": {"+1": 4.82, "0": -0.62}, "neutral_formation_energy_as_first_relaxed_in_hse06_ev": 4.53, "neutral_formation_energy_as_first_relaxed_in_r2scan_ev": 4.59, "states_in_hse06": [{"charge": "+2", "unpaired_electrons": 1, "carriers": "on or beside the defect", "formation_energy_in_hse06_ev": 2.42, "formation_energy_in_r2scan_ev": 3.83, "correction_included_in_hse06_ev": 1.23, "atoms_with_most_spin": [{"atom": "Si80", "spin": 0.34, "from_where_the_vacancy_was_made_angstrom": 1.6, "bonds": "N at 1.68, N at 1.70, N at 1.75 Å"}, {"atom": "Si102", "spin": 0.23, "from_where_the_vacancy_was_made_angstrom": 1.8, "bonds": "O at 1.59, O at 1.61, N at 1.68 Å"}], "unpaired_electrons_tried_in_either_method": [1], "starts": {"HSE06": 1, "r²SCAN": 19}, "largest_force_ev_per_angstrom": 0.036, "relaxed_positions_of_atoms_that_moved_over_0.15_angstrom": {"N5": [5.85, 3.93, 0.45], "N8": [8.71, 9.34, 3.49], "N12": [6.76, 10.02, 5.86], "N17": [7.13, 11.82, 3.6], "O23": [10.6, 4.52, 2.21], "O25": [10.14, 7.01, 2.95], "O32": [4.85, 2.4, 2.26], "O33": [8.51, 3.08, 0.25], "O35": [3.29, 6.97, 0.67], "O37": [1.47, 10.66, 7.99], "O38": [4.32, 0.58, 4.07], "O39": [4.6, 8.95, 1.47], "O41": [3.19, 4.36, 1.03], "O46": [6.19, 8.84, 3.89], "O47": [3.44, 10.96, 6.23], "O48": [3.68, 2.26, 11.04], "O50": [1.16, 6.0, 10.86], "O51": [7.89, 4.25, 2.48], "O52": [11.82, 11.19, 5.57], "O57": [5.28, -0.08, 1.62], "O62": [6.61, 7.39, 6.37], "Si71": [4.33, 3.2, 0.88], "Si72": [5.27, 0.93, 2.86], "Si75": [3.03, 10.91, 7.79], "Si77": [7.24, 10.09, 4.18], "Si80": [7.99, 1.26, 2.53], "Si83": [4.07, 0.84, 5.64], "Si87": [4.7, 7.71, 0.44], "Si88": [5.88, 8.55, 5.49], "Si96": [2.27, 5.74, 0.89], "Si102": [7.29, 3.49, 1.19], "Si109": [4.32, 10.48, 1.09]}}, {"charge": "+1", "unpaired_electrons": 0, "carriers": "on or beside the defect", "lowest_of_the_charges_tried_at_fermi_levels": "below 3.16 eV", "formation_energy_in_hse06_ev": 1.06, "formation_energy_in_r2scan_ev": 1.91, "correction_included_in_hse06_ev": 0.28, "shortest_new_or_shortened_unbridged_contacts_between_the_films_cations": ["Si80–Si102 at 2.35 Å"], "unpaired_electrons_tried_in_either_method": [0, 2], "starts": {"HSE06": 1, "r²SCAN": 29}, "largest_force_ev_per_angstrom": 0.015, "relaxed_positions_of_atoms_that_moved_over_0.15_angstrom": {"N5": [5.87, 3.86, 0.5], "N8": [8.7, 9.35, 3.49], "N12": [6.76, 10.02, 5.86], "N17": [7.13, 11.81, 3.56], "O25": [10.15, 7.02, 2.95], "O32": [4.71, 2.36, 2.28], "O33": [8.52, 3.16, 0.2], "O35": [3.3, 6.96, 0.64], "O37": [1.47, 10.63, 8.0], "O38": [4.32, 0.53, 4.07], "O39": [4.61, 8.93, 1.45], "O41": [3.18, 4.36, 1.01], "O46": [6.18, 8.86, 3.89], "O47": [3.42, 10.95, 6.23], "O48": [3.66, 2.25, 11.03], "O50": [1.16, 6.0, 10.86], "O51": [7.94, 4.31, 2.43], "O52": [11.82, 11.18, 5.58], "O57": [5.25, -0.07, 1.6], "O62": [6.61, 7.39, 6.35], "O64": [4.67, 5.52, 9.69], "Si71": [4.32, 3.19, 0.89], "Si72": [5.27, 0.92, 2.85], "Si75": [3.03, 10.9, 7.8], "Si77": [7.23, 10.12, 4.16], "Si80": [7.9, 1.35, 2.42], "Si83": [4.06, 0.82, 5.63], "Si85": [5.85, 5.43, 10.82], "Si87": [4.72, 7.69, 0.42], "Si88": [5.88, 8.56, 5.49], "Si93": [9.69, 8.04, 4.11], "Si96": [2.28, 5.74, 0.89], "Si102": [7.3, 3.31, 1.28], "Si109": [4.3, 10.47, 1.08]}}, {"charge": "0", "unpaired_electrons": 1, "carriers": "on or beside the defect", "formation_energy_in_hse06_ev": 4.53, "formation_energy_in_r2scan_ev": 4.59, "shortest_new_or_shortened_unbridged_contacts_between_the_films_cations": ["Si80–Si102 at 2.35 Å"], "atoms_with_most_spin": [{"atom": "Si72", "spin": 0.46, "from_where_the_vacancy_was_made_angstrom": 1.7, "bonds": "O at 1.64, O at 1.66, O at 1.72, N at 2.01 Å"}, {"atom": "N17", "spin": 0.1, "from_where_the_vacancy_was_made_angstrom": 2.3, "bonds": "Si at 1.69, Si at 1.70, Si at 2.01 Å"}], "unpaired_electrons_tried_in_either_method": [1], "starts": {"HSE06": 1, "r²SCAN": 29}, "largest_force_ev_per_angstrom": 0.041, "relaxed_positions_of_atoms_that_moved_over_0.15_angstrom": {"N5": [5.83, 3.86, 0.52], "N12": [6.75, 9.97, 5.87], "N17": [7.22, 11.64, 3.58], "O32": [4.28, 2.47, 2.23], "O33": [8.48, 3.18, 0.19], "O37": [1.49, 10.62, 7.92], "O38": [4.38, 0.66, 4.05], "O41": [3.16, 4.53, 0.87], "O47": [3.49, 10.97, 6.2], "O48": [3.57, 2.38, 10.89], "O51": [7.92, 4.25, 2.43], "O52": [11.77, 11.18, 5.55], "O64": [4.67, 5.54, 9.7], "Si71": [4.21, 3.27, 0.83], "Si72": [5.33, 1.28, 2.87], "Si75": [3.05, 10.92, 7.75], "Si77": [7.24, 10.04, 4.16], "Si80": [7.84, 1.27, 2.43], "Si83": [4.11, 0.87, 5.59], "Si85": [5.83, 5.44, 10.86], "Si102": [7.26, 3.23, 1.29]}}, {"charge": "−1", "unpaired_electrons": 0, "carriers": "on or beside the defect", "lowest_of_the_charges_tried_at_fermi_levels": "above 3.16 eV", "formation_energy_in_hse06_ev": 7.37, "formation_energy_in_r2scan_ev": 6.9, "correction_included_in_hse06_ev": 0.35, "shortest_new_or_shortened_unbridged_contacts_between_the_films_cations": ["Si80–Si102 at 2.35 Å", "Si72–Si80 at 2.39 Å"], "unpaired_electrons_tried_in_either_method": [0], "starts": {"HSE06": 1, "r²SCAN": 19}, "largest_force_ev_per_angstrom": 0.032, "relaxed_positions_of_atoms_that_moved_over_0.15_angstrom": {"N3": [9.15, 11.71, 1.31], "N5": [5.85, 3.91, 0.37], "N6": [9.22, 2.07, 2.99], "N12": [6.71, 9.95, 5.74], "N17": [7.6, 10.97, 2.97], "O20": [8.57, 3.5, 8.81], "O24": [3.79, 9.72, 8.41], "O30": [10.47, 10.82, 3.21], "O32": [4.36, 2.73, 2.22], "O33": [8.57, 3.27, 0.05], "O34": [1.32, 10.18, 3.57], "O38": [4.47, 0.8, 4.02], "O41": [3.2, 4.62, 0.76], "O46": [6.2, 8.46, 3.95], "O48": [3.5, 2.4, 10.92], "O51": [7.94, 4.27, 2.3], "O54": [7.76, 1.28, 9.81], "O55": [11.25, 10.78, 10.75], "O57": [5.14, 0.4, 1.59], "O66": [9.7, 9.2, 1.02], "O68": [10.37, 1.95, 10.27], "Si71": [4.24, 3.36, 0.74], "Si72": [5.33, 1.5, 2.82], "Si77": [7.3, 9.71, 4.04], "Si80": [7.64, 1.24, 2.28], "Si82": [8.83, 2.47, 10.06], "Si90": [9.03, 10.18, 2.23], "Si92": [10.05, 9.68, 10.78], "Si102": [7.33, 3.25, 1.11], "Si108": [11.57, 10.16, 4.28]}}], "notes_on_the_results": {"warnings": ["HSE06 often shares a hole between two O in silica, as at five of our six sites of Al there, where spin resonance finds it on one.", "In Si₃N₄, in both HSE06 and r²SCAN, a longer search lowered a few sites of defects in place of N by 2 eV or more, as the network rebonded about them, so these formation energies are the least settled."]}}